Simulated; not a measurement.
{"formula": "CuScSnS4", "space_group": "Imma", "property": "spin–orbit splittings at the band edges", "method": {"name": "r²SCAN with spin–orbit coupling", "program": "dft", "known_error": "In our tests on 11 semiconductors with no atom heavier than tellurium, r²SCAN's split-off energies were typically 5% under the measured ones (in Carrier and Wei, arXiv:cond-mat/0403409), while its gaps are usually too narrow, and its spin splittings have had only one test against measurement (Sakano et al., arXiv:1205.3005)."}, "notes": ["The bands, and so the gap, were made self-consistent with spin–orbit coupling, with no atom moved.", "The crystal has an inversion, which with time reversal keeps every level twofold, so no band's spins are split.", "The remaining notes are on the crystal's structure and ground state.", "r²SCAN puts Cu's and Ag's filled d levels too high, so such a compound's gap is typically 0.6 to 1.1 eV too narrow, and can close."], "structure": {"cell": {"a": 7.334, "b": 7.448, "c": 10.45}, "sites": [["Cu", "4e", 0, 0.25, 0.6342], ["Sc", "4c", 0.25, 0.25, 0.25], ["Sn", "4a", 0, 0, 0], ["S", "8h", 0, 0.0084, 0.2461], ["S", "8i", 0.2463, 0.25, 0.0006]], "relaxed_in": "r²SCAN", "starting_structure": "a calculated one from the Alexandria database"}, "values": {"r²SCAN_gap_without_the_coupling_eV": 0.23, "r²SCAN_gap_with_the_coupling_eV": 0.23, "valence_top_at": "Γ", "conduction_bottom_at": "Γ", "valence_spin_splitting_meV": 0, "valence_spin_splitting_coefficient_α_eV_Å": 0, "conduction_spin_splitting_meV": 0, "conduction_spin_splitting_coefficient_α_eV_Å": 0}, "ground_state": {"method": "r²SCAN", "program": "dft", "energy_above_hull_meV_per_atom": 3, "magnetic_order": "none"}, "notes_on_the_results": {"notes": ["Without the coupling, the valence edge at Γ has three levels within 85 meV. With it, the second pair of levels there lies 83 meV lower than the first, and the third 88 meV lower. The closest fit to one threefold level has a split-off energy of 6.7 meV. That doesn't count as a value, since unrelated levels can fit so small an energy by chance.", "Without the coupling, the conduction edge isn't a threefold level that lies clear of the other bands, so it gets no split-off energy."]}, "run_times": {"this_property": ["r²SCAN+SOC single point with band energies (14 atoms, 72 k-points, with a search for the band edges over many further k-points): 17 s on 16 vCPUs (AMD EPYC)."]}}